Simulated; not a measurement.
{"formula": "BaLa2CdO5", "space_group": "I4/mcm", "property": "effective masses", "method": {"name": "r²SCAN without spin–orbit coupling or phonons, as the bare bands' conductivity masses, averaged over each edge's carriers at 300 K", "program": "The DFT code and BoltzTraP2 26.3.1", "known_error": "In our tests against HSE06 with spin–orbit coupling, r²SCAN's mean masses were 8% off for the electrons of 12 semiconductors and 13% off for the holes of nine, which were mostly too light."}, "notes": ["A carrier's mass is the harmonic mean over directions.", "The distance to the next band is the least at one k-point, among the states within 0.1 eV of the edge.", "Coordinates of k are in the reciprocal axes of the conventional cell.", "The remaining notes are on the crystal's structure and ground state.", "The gap in r²SCAN is typically 20 to 30% too narrow, by our tests."], "structure": {"cell": {"a": 6.942, "c": 12.258}, "sites": [["Ba", "4a", 0, 0, 0.25], ["La", "8h", 0.1744, 0.6744, 0], ["Cd", "4b", 0, 0.5, 0.25], ["O", "4c", 0, 0, 0], ["O", "16l", 0.1546, 0.6546, 0.3726]], "relaxed_in": "r²SCAN", "starting_structure": "a calculated one from the Alexandria database"}, "values": {"electron_mass_mₑ": 0.95, "electron_masses_by_direction_mₑ": {"in the ab plane": 0.74, "along c": 2.2}, "electron_density_of_states_mass_mₑ": 1.1, "effective_density_of_conduction_states_at_300_K_per_cm3": 2.8e+19, "conduction_bottom_at": "zone-boundary point k = (0, 0, 1)", "distance_to_the_next_conduction_band_eV": 0.53, "hole_mass_mₑ": 1.7, "hole_masses_by_direction_mₑ": {"in the ab plane": 1.5, "along c": 2.5}, "hole_density_of_states_mass_mₑ": 3.1, "effective_density_of_valence_states_at_300_K_per_cm3": 1.4e+20, "valence_top_at": "Γ", "distance_to_the_next_valence_band_eV": 0.0}, "ground_state": {"method": "r²SCAN", "program": "dft", "energy_above_hull_meV_per_atom": 52, "magnetic_order": "none"}, "notes_on_the_results": {"notes": ["Two bands meet at the valence top, to within 5 meV."]}, "run_times": {"this_property": ["r²SCAN single point with band energies, 2 runs (18 atoms, 32 k-points): 13 s (bands at 27 k-points) and 23 s (bands at 12 k-points) on 4 vCPUs (Intel Xeon).", "r²SCAN single point with band energies, 4 runs (18 atoms, 32 k-points): from 18 s (bands at 157 k-points) to 42 s (bands at 249 k-points) on 16 vCPUs (Intel Xeon), summing to 2.1 min.", "BoltzTraP2, band interpolation and Boltzmann transport (18 atoms, 8 bands, 413 irreducible k-points): 9 s on 4 vCPUs (AMD EPYC).", "Together these used 37 vCPU-minutes."]}}